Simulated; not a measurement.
{"formula": "AlSb", "space_group": "F-43m", "property": "a dopant's or impurity's charge states, levels and formation energy", "of": {"defect": "Pt on Al's site"}, "series": ["Guests on Al's site in AlSb (F-43m)", "Pt on Al's site in different crystals"], "results": {"r²SCAN+rVV10": {"method": {"name": "r²SCAN+rVV10 supercell at one k-point, searched from several starting structures in PBEsol, corrected for its size, and set against HSE06's band edges, with the energies of the states that are stable or nearly so from a larger supercell of 128 atoms at four k-points", "program": "VASP 6.6.1 for the supercells and the alignment of the band edges, and our DFT code for the host's permittivities, gap in HSE06 and competing phases, with our own scripts for the search, the relaxations and the size correction", "known_error": "As it's run here, against 33 measured levels of 4d and 5d metals on a site (21 in Si or Ge), this method was 0.18 eV off on average, or 14% of the gap (35% at worst), and mostly too high, where guessing mid-gap is 26% off. Any that it didn't find in the gap (5) count as at its edge. That passed our mark. The tests of the method as it's run here weren't blind: the calculation, and our rules for which values count, were refined after results on those cases had been seen, though nothing was fitted to them. Formation energies were checked only for 8 interstitial 3d metals in Si, and were 0.43 eV (16%) from measured ones on average, and mostly too low.", "formation_energies": "They are VASP's, all raised by 0.11 eV, which is our DFT code's difference from it on single points at a charge of −1, each with its own elements. That is because VASP's PAW files here are lighter."}, "values": {"host_band_gap_in_HSE06_eV": 1.76, "stable_charges": [1, 0, -1, -2], "transition_levels": [{"charges": "+1/0", "above_valence_band_eV": 0.42, "below_conduction_band_eV": 1.34}, {"charges": "0/-1", "above_valence_band_eV": 0.84, "below_conduction_band_eV": 0.92}, {"charges": "-1/-2", "above_valence_band_eV": 1.34, "below_conduction_band_eV": 0.41}], "formation_energy_with_fermi_level_at_valence_band_top_eV": {"+1": 2.74, "0": 3.16, "-1": 4.0, "-2": 5.34, "-3": 7.13}, "formation_energy_with_fermi_level_in_mid_gap_eV": 3.12, "growth_for_these_energies": {"favours_the_defect": "most", "chemical_potentials_from_elements_at_0_K_eV": {"Pt": -1.91, "Al": -0.48}, "in_equilibrium_with": ["elemental Sb", "solid Pt₂Al₃ from the Materials Project"]}, "unpaired_electrons": {"+1": 0, "0": 1, "-1": null, "-2": 1}, "capture_of_a_carrier": {"check_of_the_relaxation_energy": {"method": "r²SCAN+rVV10 in VASP, on its own structures, corrected for each cell's size", "in_the_first_supercell_at_one_k_point_eV": 0.15, "in_128_atoms_with_four_k_points_eV": 0.17, "note": "With those four the defect's level is a partly filled band, which can hide a real Jahn–Teller distortion, so that cell's value may itself be too low."}, "charge_before": 0, "captures": "electron", "zero_phonon_line_eV": 0.92, "relaxation_energy_eV": 0.15, "mean_phonon_energy_meV": 23, "huang_rhys_factor": 6.3, "classical_barrier_to_nonradiative_capture_eV": 1.01, "emission_peak_if_radiative_eV": 0.77, "emission_width_at_300_K_eV": 0.21}}, "bader_charges": {"method": "Bader's partition of r²SCAN+rVV10's density in our DFT code, on VASP's structures and spins, in units of e. They are usually much smaller than formal charges.", "by_the_cell's_charge": {"+1": {"guest": -0.7, "atom_that_it_replaces": 1.84, "nearest_neighbours": [{"element": "Sb", "count": 4, "mean_charge": -1.06, "in_the_perfect_crystal": -1.84}]}, "0": {"guest": -0.75, "atom_that_it_replaces": 1.84, "nearest_neighbours": [{"element": "Sb", "count": 4, "mean_charge": -1.16, "in_the_perfect_crystal": -1.84}]}, "−1": {"guest": -0.82, "atom_that_it_replaces": 1.84, "nearest_neighbours": [{"element": "Sb", "count": 4, "mean_charge": -1.24, "in_the_perfect_crystal": -1.84}]}, "−2": {"guest": -0.84, "atom_that_it_replaces": 1.84, "nearest_neighbours": [{"element": "Sb", "count": 4, "mean_charge": -1.35, "in_the_perfect_crystal": -1.84}]}}}, "second_code": {"method": "Our DFT code repeated the stable states in r²SCAN+rVV10 as single points on VASP's structures and spins, with its own PAW files and its own energies of the elements. It then searched each for a lower electronic state, with the spin free and the atoms held. The structures, the band edges, any change in a larger supercell and any hydrogen-like estimate are taken from the first calculation, so those aren't checked.", "levels_above_valence_band": {"(+1/0)": {"VASP_eV": 0.42, "dft_eV": 0.42, "difference_as_percent_of_the_gap": 0.1}, "(0/−1)": {"VASP_eV": 0.84, "dft_eV": 0.84, "difference_as_percent_of_the_gap": 0.0}, "(−1/−2)": {"VASP_eV": 1.34, "dft_eV": 1.35, "difference_as_percent_of_the_gap": 0.1}}, "formation_energy_from_the_elements_in_mid_gap": {"VASP_eV": 1.58, "dft_eV": 1.69, "difference_as_percent": 7.0}, "search_by_charge": {"+1": "It found no state more than 0.05 eV lower.", "0": "It found no state more than 0.05 eV lower.", "−1": "It found no state more than 0.05 eV lower.", "−2": "It found no state more than 0.05 eV lower."}}, "g0w0": {"method": "Our DFT code ran G₀W₀ from r²SCAN, without spin–orbit coupling, on the host's own cell, with a k-mesh of 4×4×4, and on the defect's closed shells, with the supercell's 54 sites and one k-point. A closed shell's quasiparticle gives the level with the atoms held, and our own code corrects that for the cell's size, taking its charge as a point. VASP's energy of the relaxation that follows is added where an electron leaves, and subtracted where one arrives. A level that takes several electrons at once is the mean of its steps. These levels weren't converged in the cell's size or checked against measurements, and a d or f level can depend strongly on the functional from which G₀W₀ starts.", "host's_gap_eV": 1.95, "levels": {"(+1/0)": {"r²SCAN+rVV10's_level_as_percent_of_HSE06's_gap": 24, "G₀W₀'s_level_above_its_valence_band_eV": 0.4, "as_percent_of_its_gap": 21, "steps": [{"from_charge": 1, "to_charge": 0, "G₀W₀'s_level_with_the_atoms_held_eV": 0.6, "r²SCAN+rVV10's_relaxation_energy_eV": 0.15, "change_in_a_larger_supercell_eV": -0.05}]}, "(0/−1)": {"r²SCAN+rVV10's_level_as_percent_of_HSE06's_gap": 48, "doubt": "Our DFT code warned of this quasiparticle, or it mixes several of r²SCAN's orbitals.", "G₀W₀'s_level_above_its_valence_band_eV": 0.88, "as_percent_of_its_gap": 45, "steps": [{"from_charge": -1, "to_charge": 0, "G₀W₀'s_level_with_the_atoms_held_eV": 0.75, "r²SCAN+rVV10's_relaxation_energy_eV": 0.17, "change_in_a_larger_supercell_eV": -0.04}]}, "(−1/−2)": {"r²SCAN+rVV10's_level_as_percent_of_HSE06's_gap": 77, "G₀W₀'s_level_above_its_valence_band_eV": 1.4, "as_percent_of_its_gap": 72, "steps": [{"from_charge": -1, "to_charge": -2, "G₀W₀'s_level_with_the_atoms_held_eV": 1.58, "r²SCAN+rVV10's_relaxation_energy_eV": 0.11, "change_in_a_larger_supercell_eV": -0.07}]}}}}, "HSE06": {"method": {"name": "HSE06 supercell at one k-point, with the atoms relaxed from where r²SCAN+rVV10 left them after a search in PBEsol, and corrected for its size, with r²SCAN+rVV10's changes of energy in a larger supercell of 128 atoms at four k-points", "program": "Our DFT code, after the semilocal runs in VASP 6.6.1, with our own scripts for the search, the relaxations and the size correction", "known_error": "As it's run here, against 33 measured levels of 4d and 5d metals on a site (21 in Si or Ge), this method was 0.12 eV off on average, or 10% of the gap (32% at worst), and mostly too high, where guessing mid-gap is 26% off. Any that it didn't find in the gap (6) count as at its edge. That passed our mark. The tests of the method as it's run here weren't blind: the calculation, and our rules for which values count, were refined after results on those cases had been seen, though nothing was fitted to them."}, "values": {"host_band_gap_eV": 1.76, "stable_charges": [1, 0, -1, -2, -3], "transition_levels": [{"charges": "+1/0", "above_valence_band_eV": 0.27, "below_conduction_band_eV": 1.49}, {"charges": "0/-1", "above_valence_band_eV": 0.67, "below_conduction_band_eV": 1.09}, {"charges": "-1/-2", "above_valence_band_eV": 1.23, "below_conduction_band_eV": 0.53}, {"charges": "-2/-3", "above_valence_band_eV": 1.71, "below_conduction_band_eV": 0.05}]}}, "DD-RSH-CAM": {"method": {"name": "DD-RSH-CAM supercell at one k-point, with the atoms relaxed from where r²SCAN+rVV10 left them after a search in PBEsol, and corrected for its size, with r²SCAN+rVV10's changes of energy in a larger supercell of 128 atoms at four k-points", "program": "Our DFT code, after the semilocal runs in VASP 6.6.1, with our own scripts for the search, the relaxations and the size correction", "known_error": "As it's run here, against 31 measured levels of 4d and 5d metals on a site (21 in Si or Ge), this method was 0.17 eV off on average, or 13% of the gap (32% at worst), and mostly too high, where guessing mid-gap is 25% off. Any that it didn't find in the gap (6) count as at its edge. That passed our mark. It gave no value for 2 more. The tests of the method as it's run here weren't blind: the calculation, and our rules for which values count, were refined after results on those cases had been seen, though nothing was fitted to them."}, "values": {"host_band_gap_eV": 1.79, "stable_charges": [1, 0, -1, -2, -3], "transition_levels": [{"charges": "+1/0", "above_valence_band_eV": 0.31, "below_conduction_band_eV": 1.48}, {"charges": "0/-1", "above_valence_band_eV": 0.69, "below_conduction_band_eV": 1.1}, {"charges": "-1/-2", "above_valence_band_eV": 1.25, "below_conduction_band_eV": 0.54}, {"charges": "-2/-3", "above_valence_band_eV": 1.73, "below_conduction_band_eV": 0.06}]}}}, "formation_energy_from_the_elements_in_mid_gap": {"about": "The guest comes from its element at 0 K, and any atom that it replaces returns to its own, so no compound limits their chemical potentials. The Fermi level is in the middle of HSE06's gap, and each method has its own lowest charge there. The elements have r²SCAN's structures and magnetic orders in each method, but for weak moments and moves worth under 0.05 eV, and any change that r²SCAN found in a larger supercell is added in each. Unless it's noted otherwise, the r²SCAN and rev-vdW-DF2 values are VASP's, shifted by our DFT code's difference from it on single points in r²SCAN. The HSE06 value comes from the same code and supercells as its levels, with no dispersion forces. The rev-vdW-DF2 value comes from single points in VASP on r²SCAN's structures and spins, at each charge within 0.5 eV of the lowest in r²SCAN. HSE06's and rev-vdW-DF2's formation energies haven't been checked against measurements. HSE06's value rests on elemental Pt, and a hybrid is poorly suited to a metal with partly filled d bands.", "r²SCAN+rVV10": {"program": "VASP, shifted towards our DFT code", "charge": -1, "energy_eV": 1.69}, "HSE06": {"program": "our DFT code", "charge": -1, "energy_eV": 1.39, "by_charge_with_fermi_level_at_valence_band_top_eV": {"+1": 1.33, "0": 1.6, "−1": 2.27, "−2": 3.49, "−3": 5.2}}, "rev-vdW-DF2": {"program": "VASP, shifted towards our DFT code", "charge": -1, "energy_eV": 1.5}, "agreement": {"on_the_sign": "they agree", "spread_eV": 0.3, "spread_as_percent_of_the_mean_size": 20}}, "explaining_quantities": {"about": "These are for the first supercell, and the charges that came out stable, except those whose energy is only an estimate. Each functional relaxes from the last one's structure, and stops once it's predicted to gain under 8 meV more (16 in r²SCAN, after its first step), so distances may be a few hundredths of an Å off its own minimum, or still the last one's. One k-point can split bonds that should be equal, by as much as 6% for a soft centre in a narrow gap, and so a splitting of that size doesn't show a real distortion. A guest's move off its site may be false too. Orbitals are Kohn–Sham ones at the supercell's one k-point, which misses the band edges, and count from that functional's own valence-band top with no correction for the cell's charge, so they aren't transition levels. The nearest atoms needn't all be bonded.", "host_band_edges_on_r²SCAN+rVV10's_structure_with_the_mean_potentials_aligned": {"r²SCAN+rVV10": {"valence_band_top_eV": 0.0, "conduction_band_bottom_eV": 1.42}, "HSE06": {"valence_band_top_eV": -0.26, "conduction_band_bottom_eV": 1.49}}, "host_static_permittivity_in_r²SCAN_principal_values": [11.5, 11.5, 11.5], "r²SCAN+rVV10": {"moments_and_shares": "within VASP's atomic spheres", "nearest_atoms_of_the_replaced_atom_Å": {"Sb": [2.67, 2.67, 2.67, 2.67]}, "by_charge": {"+1": {"nearest_atoms_Å": {"Sb": [2.58, 2.58, 2.63, 2.63]}, "guest_off_its_site_Å": 0.18, "largest_move_of_a_host_atom_Å": 0.27, "the_cell's_moment_μB": 0, "highest_filled_orbital": {"eV": -0.28, "percent_on_the_guest": 28}, "lowest_empty_orbital": {"eV": 0.42, "percent_on_the_guest": 41}}, "0": {"no_atom_moved_in_this_functional": true, "nearest_atoms_Å": {"Sb": [2.56, 2.57, 2.6, 2.6]}, "guest_off_its_site_Å": 0.15, "largest_move_of_a_host_atom_Å": 0.17, "the_cell's_moment_μB": 1, "moment_on_the_guest_μB": 0.27, "highest_filled_orbital": {"eV": 0.24, "percent_on_the_guest": 40}, "lowest_empty_orbital": {"eV": 0.57, "percent_on_the_guest": 46}}, "-1": {"is_settled": false, "no_atom_moved_in_this_functional": true, "nearest_atoms_Å": {"Sb": [2.57, 2.57, 2.57, 2.57]}, "guest_off_its_site_Å": 0.07, "largest_move_of_a_host_atom_Å": 0.23, "the_cell's_moment_μB": 0, "highest_filled_orbital": {"eV": 0.41, "percent_on_the_guest": 46}, "lowest_empty_orbital": {"eV": 0.85, "percent_on_the_guest": 42}}, "-2": {"nearest_atoms_Å": {"Sb": [2.58, 2.58, 2.59, 2.59]}, "guest_off_its_site_Å": 0.06, "largest_move_of_a_host_atom_Å": 0.14, "the_cell's_moment_μB": 1, "moment_on_the_guest_μB": 0.29, "highest_filled_orbital": {"eV": 0.77, "percent_on_the_guest": 42}, "lowest_empty_orbital": {"eV": 1.24, "percent_on_the_guest": 50}}}}, "HSE06": {"moments_and_shares": "Hirshfeld's and Voronoi's, in our DFT code", "nearest_atoms_of_the_replaced_atom_Å": {"Sb": [2.67, 2.67, 2.67, 2.67]}, "by_charge": {"+1": {"nearest_atoms_Å": {"Sb": [2.58, 2.58, 2.63, 2.63]}, "guest_off_its_site_Å": 0.2, "largest_move_of_a_host_atom_Å": 0.28, "the_cell's_moment_μB": 0, "highest_filled_orbital": {"eV": -0.33, "percent_on_the_guest": 5}, "lowest_empty_orbital": {"eV": 0.72, "percent_on_the_guest": 25}}, "0": {"nearest_atoms_Å": {"Sb": [2.6, 2.6, 2.62, 2.62]}, "guest_off_its_site_Å": 0.17, "largest_move_of_a_host_atom_Å": 0.16, "the_cell's_moment_μB": 1, "moment_on_the_guest_μB": 0.34, "highest_filled_orbital": {"eV": 0.19, "percent_on_the_guest": 22}, "lowest_empty_orbital": {"eV": 0.86, "percent_on_the_guest": 24}}, "-1": {"nearest_atoms_Å": {"Sb": [2.59, 2.59, 2.6, 2.6]}, "guest_off_its_site_Å": 0.07, "largest_move_of_a_host_atom_Å": 0.23, "the_cell's_moment_μB": 0, "highest_filled_orbital": {"eV": 0.34, "percent_on_the_guest": 25}, "lowest_empty_orbital": {"eV": 1.21, "percent_on_the_guest": 28}}, "-2": {"no_atom_moved_in_this_functional": true, "nearest_atoms_Å": {"Sb": [2.58, 2.58, 2.59, 2.59]}, "guest_off_its_site_Å": 0.06, "largest_move_of_a_host_atom_Å": 0.14, "the_cell's_moment_μB": 1, "moment_on_the_guest_μB": 0.36, "highest_filled_orbital": {"eV": 0.72, "percent_on_the_guest": 24}, "lowest_empty_orbital": {"eV": 1.61, "percent_on_the_guest": 33}}, "-3": {"nearest_atoms_Å": {"Sb": [2.56, 2.56, 2.57, 2.57]}, "guest_off_its_site_Å": 0.02, "largest_move_of_a_host_atom_Å": 0.12, "the_cell's_moment_μB": 0, "highest_filled_orbital": {"eV": 1.07, "percent_on_the_guest": 30}, "lowest_empty_orbital": {"eV": 2.16, "percent_on_the_guest": 0}}}}, "DD-RSH-CAM": {"moments_and_shares": "Hirshfeld's and Voronoi's, in our DFT code", "nearest_atoms_of_the_replaced_atom_Å": {"Sb": [2.67, 2.67, 2.67, 2.67]}, "by_charge": {"+1": {"nearest_atoms_Å": {"Sb": [2.58, 2.58, 2.63, 2.63]}, "guest_off_its_site_Å": 0.2, "largest_move_of_a_host_atom_Å": 0.29, "the_cell's_moment_μB": 0, "highest_filled_orbital": {"eV": -0.33, "percent_on_the_guest": 5}, "lowest_empty_orbital": {"eV": 0.82, "percent_on_the_guest": 24}}, "0": {"nearest_atoms_Å": {"Sb": [2.59, 2.6, 2.62, 2.62]}, "guest_off_its_site_Å": 0.16, "largest_move_of_a_host_atom_Å": 0.16, "the_cell's_moment_μB": 1, "moment_on_the_guest_μB": 0.34, "highest_filled_orbital": {"eV": 0.17, "percent_on_the_guest": 20}, "lowest_empty_orbital": {"eV": 0.95, "percent_on_the_guest": 21}}, "-1": {"nearest_atoms_Å": {"Sb": [2.58, 2.58, 2.6, 2.6]}, "guest_off_its_site_Å": 0.06, "largest_move_of_a_host_atom_Å": 0.23, "the_cell's_moment_μB": 0, "highest_filled_orbital": {"eV": 0.31, "percent_on_the_guest": 23}, "lowest_empty_orbital": {"eV": 1.3, "percent_on_the_guest": 26}}, "-2": {"no_atom_moved_in_this_functional": true, "nearest_atoms_Å": {"Sb": [2.58, 2.58, 2.59, 2.59]}, "guest_off_its_site_Å": 0.06, "largest_move_of_a_host_atom_Å": 0.14, "the_cell's_moment_μB": 1, "moment_on_the_guest_μB": 0.37, "highest_filled_orbital": {"eV": 0.68, "percent_on_the_guest": 21}, "lowest_empty_orbital": {"eV": 1.71, "percent_on_the_guest": 32}}, "-3": {"nearest_atoms_Å": {"Sb": [2.55, 2.56, 2.56, 2.57]}, "guest_off_its_site_Å": 0.02, "largest_move_of_a_host_atom_Å": 0.12, "the_cell's_moment_μB": 0, "highest_filled_orbital": {"eV": 1.02, "percent_on_the_guest": 27}, "lowest_empty_orbital": {"eV": 2.19, "percent_on_the_guest": 0}}}}}, "structure": {"host": {"relaxed_in": "r²SCAN+rVV10", "relaxed_by": "our DFT code", "cell": {"a": 6.158}, "sites": [["Al", "4a", 0, 0, 0], ["Sb", "4c", 0.25, 0.25, 0.25]], "starting_structure": "a measured one from the Crystallography Open Database"}, "defect_in_r²SCAN+rVV10": {"supercell_vectors_Å": [[9.237, 0.0, -9.237], [0.0, 9.237, -9.237], [9.237, 9.237, 0.0]], "the_16_nearest_atoms_from_the_guest_by_charge_Å": {"+1": [["Sb", -1.63, 1.13, -1.64], ["Sb", 1.63, 1.16, 1.64], ["Sb", -1.48, -1.6, 1.47], ["Sb", 1.47, -1.6, -1.49], ["Al", -3.08, 2.83, -0.03], ["Al", 3.08, 2.83, 0.04], ["Al", -0.04, 2.83, -3.09], ["Al", 0.05, 2.84, 3.09], ["Al", 3.09, -0.08, -3.09], ["Al", -3.09, -0.08, 3.09], ["Al", 3.07, -3.18, 0.03], ["Al", 0.03, -3.18, 3.07], ["Al", -3.08, -3.19, -0.03], ["Al", -0.03, -3.19, -3.08], ["Al", 3.19, -0.24, 3.19], ["Al", -3.2, -0.26, -3.2]], "0": [["Sb", 1.57, 1.27, 1.58], ["Sb", -1.58, 1.25, -1.59], ["Sb", -1.44, -1.63, 1.42], ["Sb", 1.41, -1.64, -1.45], ["Al", 3.06, 2.9, 0.05], ["Al", -3.07, 2.9, -0.06], ["Al", 0.05, 2.91, 3.07], ["Al", -0.06, 2.91, -3.08], ["Al", 3.02, -0.1, -3.04], ["Al", -3.03, -0.1, 3.03], ["Al", 3.05, -3.19, 0.01], ["Al", 3.12, -0.16, 3.12], ["Al", 0.01, -3.19, 3.06], ["Al", -3.07, -3.19, -0.02], ["Al", -0.02, -3.2, -3.08], ["Al", -3.14, -0.16, -3.14]], "-1, not settled": [["Sb", -1.49, 1.42, -1.53], ["Sb", 1.36, -1.66, -1.41], ["Sb", -1.37, -1.66, 1.41], ["Sb", 1.5, 1.43, 1.53], ["Al", 2.95, -0.07, -2.98], ["Al", -2.97, -0.07, 2.97], ["Al", 3.03, 3.02, 0.06], ["Al", -3.05, 3.02, -0.08], ["Al", 0.06, 3.04, 3.06], ["Al", -0.08, 3.04, -3.07], ["Al", 3.05, -0.02, 3.07], ["Al", -3.06, -0.01, -3.07], ["Al", 3.04, -3.16, 0.01], ["Al", -3.05, -3.15, -0.01], ["Al", -0.03, -3.17, -3.08], ["Al", 0.02, -3.18, 3.07]], "-2": [["Sb", 1.51, 1.43, 1.52], ["Sb", -1.5, 1.44, -1.53], ["Sb", -1.42, -1.61, 1.45], ["Sb", 1.44, -1.6, -1.45], ["Al", -3.0, -0.1, 3.02], ["Al", 3.02, -0.1, -3.02], ["Al", -3.04, 3.0, -0.07], ["Al", 3.05, 3.0, 0.06], ["Al", 0.07, 3.0, 3.05], ["Al", -0.05, 3.01, -3.06], ["Al", -3.04, -0.01, -3.06], ["Al", 3.06, -0.01, 3.05], ["Al", -3.04, -3.13, 0.03], ["Al", 3.05, -3.13, -0.03], ["Al", 0.03, -3.14, -3.06], ["Al", -0.01, -3.14, 3.06]]}}}, "notes": {"on all the methods": ["Charges from +3 to −3 were calculated, in a supercell of 54 atoms whose images lie 13.1 Å apart. There, at one mean-value k-point, away from Γ, VASP relaxed 47 defect structures with PBEsol, and then, with r²SCAN+rVV10, the best at each charge that the defect held. A relaxation stops, often at its first step in the second functional, once it is predicted to gain under 4 meV more in the first or 8 meV in the second (16 after its first step), and that gain is counted. One that runs out of steps may have up to 50 meV left. The size correction (after Kumagai and Oba) uses a static permittivity of 11.5. Of the structures in PBEsol, 20 began from random distortions, at charges of +1, 0, −1, −2 and −3. Where PBEsol left other forms near the best there, the lowest few were relaxed in r²SCAN+rVV10 too. That stage found no clearly lower state that is counted.", "Only the nearest neighbours are listed, so longer bonds may be left out.", "Every value leaves out spin–orbit coupling, which in r²SCAN+rVV10 narrows the host's gap by 0.21 eV (14%). It is strong in the 5d shell of Pt, so any level or spin that involves that shell is less sure.", "The host was relaxed with its symmetry kept. On a coarser k-mesh that both codes took, VASP's gap with the supercell's PAW files differs from our DFT code's in HSE06 by +0.052 eV (+3.0%), and in DD-RSH-CAM by +0.204 eV (+11.4%). The conduction-band bottom is set by our DFT code's gap, so depths below it from VASP's cells would change by as much against VASP's own.", "DD-RSH-CAM's share of exact exchange comes from the electronic permittivity in r²SCAN, and wasn't made self-consistent. Fitted to the screening in the random-phase approximation on r²SCAN's bands, its inverse range is 1.14 Å⁻¹.", "The search can still miss a lower structure. In 91 settled defects of a random sample, twelve further random starting structures at each charge that they held lowered the least energy at some Fermi level by over 0.1 eV in 11, in r²SCAN's first supercell. The median of those falls was 0.4 eV (17% of the gap), and the largest 1.9 eV. Counting unstable charges too, 27 of 424 states fell by over 0.1 eV. This record's values include no such further random structures.", "To scale any error here, 0.1 eV is 5.7% of this crystal's gap in HSE06. The tests and other runs of ours that the methods' notes cite mostly used earlier builds of the programs."], "on r²SCAN+rVV10": ["Aligned by the mean electrostatic potential, HSE06's valence-band top lies 0.26 eV below r²SCAN+rVV10's, and its conduction-band bottom 0.07 eV above r²SCAN+rVV10's, whose gap is 1.42 eV with the supercell's settings. Unless it is said below, a deep level stays put while those edges move, so its depth changes by that edge's shift.", "With r²SCAN+rVV10, VASP also relaxed the states that are stable or nearly so in a larger supercell, of 128 atoms whose images lie 17.4 Å apart, and corrected them likewise. That changed their energies by +0.30 eV at +1, +0.25 eV at 0, +0.21 eV at −1, +0.14 eV at −2 and −0.09 eV at −3. In that cell they and the perfect crystal were last relaxed with four k-points in place of one, which by itself changed their energies by up to 0.16 eV. One more state was run in that cell, but at a charge of 0 in a form that isn't r²SCAN+rVV10's stable one, not every run there finished and came to rest, so its energy is less sure. The results include those changes, while the structures and the relaxation that follows a capture are the first cell's. Any other charge takes the change of the nearest one that was repeated. Counting from the valence-band top, the first cell alone gave (+1/0) at 0.47 eV; (0/−1) at 0.88 eV; (−1/−2) at 1.42 eV. A still larger cell might move the formation energy by up to as much again, either way.", "At a charge of +1, it has 4 Sb at 2.58 to 2.63 Å, where Al had 4 Sb at 2.67 Å. At a charge of 0, with one unpaired electron and 48% of the atoms' spin on one Pt, it has 4 Sb at 2.56 to 2.60 Å, where Al had 4 Sb at 2.67 Å. At a charge of −1, it has 4 Sb at 2.57 Å, where Al had 4 Sb at 2.67 Å. At a charge of −2, with one unpaired electron and 49% of the atoms' spin on one Pt, it has 4 Sb at 2.58 Å, where Al had 4 Sb at 2.67 Å.", "At a charge of 0 the defect can capture an electron from the conduction-band bottom, which frees 0.92 eV. The atoms then move, by 4.1 amu^½ Å in mass-weighted distance, and give 0.15 eV to phonons, so the emission peaks at 0.77 eV. By the forces that set off that motion, the phonons' mean energy is 23 meV, and so the Huang–Rhys factor is 6.3. That makes the band 0.14 eV wide at half its height in the cold, and 0.21 eV at 300 K. The two states' parabolas cross 1.0 eV up, which is the classical barrier to capture without light. Any error in HSE06's gap passes into these energies. Stiff modes rule the phonons' mean energy, so the Huang–Rhys factor is a lower bound. This isn't the light of a transition within Pt's own d or f shells, which wasn't calculated. In our tests of an earlier version of this method in GaN, emission peaks were 0.15 to 0.9 eV too low, or 4 to 26% of its gap.", "Where Pt has a partly filled d or f shell, its levels are less sure, since r²SCAN misplaces such a shell. The spin isn't settled, since in the first supercell, with two unpaired electrons the charge of −1 lies only about 0.02 eV higher than with none.", "These numbers aren't settled, and are only for information. With the Fermi level at the valence-band top, the formation energy came out at 4.55 eV at a charge of +3 and 3.51 eV at +2.", "The chemical potentials rest on energies at 0 K in r²SCAN+rVV10, by our DFT code, of the elements, the host and any competing phases, each relaxed within its symmetry and searched for lower magnetic states in small cells. Those phases were picked from lists of known and predicted crystals by earlier calculations and learned potentials' estimates, so one may have been missed. Unmeasured cells that seem to be only the host with a little of the guest weren't counted."], "on HSE06": ["Our DFT code then relaxed the perfect cell and ten of the defect's structures in HSE06, on the same lattice but without dispersion forces. The perfect cell's atoms hardly moved. The valence-band top is the perfect cell's highest level, moved by HSE06's step from its k-point to the true top, and the gap of 1.8 eV is HSE06's by our DFT code.", "At each structure's end our DFT code searched for a lower electronic state, with the net spin free. The atoms were held in that search, so it can miss a state that is lower only once they have moved. For the states that count it found none more than 0.03 eV lower.", "With r²SCAN+rVV10, VASP also relaxed the states that are stable or nearly so in a larger supercell, of 128 atoms whose images lie 17.4 Å apart, and corrected them likewise. That changed their energies by +0.30 eV at +1, +0.25 eV at 0, +0.21 eV at −1, +0.14 eV at −2 and −0.09 eV at −3. In that cell they and the perfect crystal were last relaxed with four k-points in place of one, which by itself changed their energies by up to 0.16 eV. One more state was run in that cell, but at a charge of 0 in a form that isn't r²SCAN+rVV10's stable one, not every run there finished and came to rest, so its energy is less sure. HSE06 wasn't run in that cell, and its energies at those charges are given the same changes. Any other charge takes the change of the nearest one that was repeated.", "Counting from the valence-band top, the study from r²SCAN+rVV10's energies, in the same gap, has (+1/0) at 0.42 eV; (0/−1) at 0.84 eV; (−1/−2) at 1.34 eV.", "At a charge of +1, it has 4 Sb at 2.58 to 2.63 Å, where Al had 4 Sb at 2.67 Å. At a charge of 0, with one unpaired electron and 33% of the atoms' spin on one Pt, it has 4 Sb at 2.60 to 2.62 Å, where Al had 4 Sb at 2.67 Å. At a charge of −1, it has 4 Sb at 2.60 Å, where Al had 4 Sb at 2.67 Å. At a charge of −2, with one unpaired electron and 66% of the atoms' spin on one Pt and two Sb, it has 4 Sb at 2.58 Å, where Al had 4 Sb at 2.67 Å. At a charge of −3, it has 4 Sb at 2.57 Å, where Al had 4 Sb at 2.67 Å.", "The defect's own relaxation in HSE06 gained 0.03 eV at +3, 0.01 eV at +2, 0.01 eV at +1, 0.01 eV at 0, 0.01 eV at −1, 0.00 eV at −2 and 0.01 eV at −3.", "The atoms then move, by 4.0 amu^½ Å in mass-weighted distance, and give 0.19 eV to phonons, so the emission peaks at 0.90 eV. Of that relaxation, 0.02 eV is the correction for the cell's size, mostly for the ions' polarisation beyond it. The motion and its forces are only those within the cell. By the forces that set off that motion, the phonons' mean energy is 25 meV, and so the Huang–Rhys factor is 7.9. That makes the band 0.16 eV wide at half its height in the cold, and 0.24 eV at 300 K. The two states' parabolas cross 1.0 eV up, which is the classical barrier to capture without light. Any error in HSE06's gap passes into these energies. Stiff modes rule the phonons' mean energy, so the Huang–Rhys factor is a lower bound. This isn't the light of a transition within Pt's own d or f shells, which wasn't calculated. This hybrid's light, as it's calculated here, wasn't checked against measurement.", "Where Pt has a partly filled d or f shell, its levels are less sure, since its starting structures and spins come from semilocal functionals, and a hybrid too can misplace such a shell. That near the conduction-band bottom, and at so high a charge, (−2/−3) may not lie in the gap at all, given the error of the correction for the cell's size."], "on DD-RSH-CAM": ["Our DFT code then relaxed the perfect cell and ten of the defect's structures in DD-RSH-CAM, on the same lattice but without dispersion forces. The perfect cell's atoms hardly moved. The valence-band top is the perfect cell's highest level, moved by DD-RSH-CAM's step from its k-point to the true top, and the gap of 1.8 eV is DD-RSH-CAM's by our DFT code. DD-RSH-CAM's share of exact exchange falls from 100% at short range to 10% at long range, which is the inverse of the crystal's electronic permittivity, and is half way between at 0.4 Å.", "At each structure's end our DFT code searched for a lower electronic state, with the net spin free. The atoms were held in that search, so it can miss a state that is lower only once they have moved. For the states that count it found none more than 0.03 eV lower.", "With r²SCAN+rVV10, VASP also relaxed the states that are stable or nearly so in a larger supercell, of 128 atoms whose images lie 17.4 Å apart, and corrected them likewise. That changed their energies by +0.30 eV at +1, +0.25 eV at 0, +0.21 eV at −1, +0.14 eV at −2 and −0.09 eV at −3. In that cell they and the perfect crystal were last relaxed with four k-points in place of one, which by itself changed their energies by up to 0.16 eV. One more state was run in that cell, but at a charge of 0 in a form that isn't r²SCAN+rVV10's stable one, not every run there finished and came to rest, so its energy is less sure. DD-RSH-CAM wasn't run in that cell, and its energies at those charges are given the same changes. Any other charge takes the change of the nearest one that was repeated.", "As the Fermi level rises through the gap, the defect's charge goes from +1 to 0, then −1, then −2, then −3. (+1/0) lies 0.31 eV above the valence-band top and 1.48 eV below the conduction-band bottom. (0/−1) lies 0.69 eV above the valence-band top and 1.10 eV below the conduction-band bottom. (−1/−2) lies 1.25 eV above the valence-band top and 0.54 eV below the conduction-band bottom. (−2/−3) lies 1.73 eV above the valence-band top and 0.06 eV below the conduction-band bottom.", "Counting from the valence-band top, the study from r²SCAN+rVV10's energies, in HSE06's gap of 1.8 eV, has (+1/0) at 0.42 eV; (0/−1) at 0.84 eV; (−1/−2) at 1.34 eV. That puts (+1/0) 1.34 eV, (0/−1) 0.92 eV and (−1/−2) 0.41 eV below HSE06's conduction-band bottom.", "At a charge of +1, it has 4 Sb at 2.58 to 2.63 Å, where Al had 4 Sb at 2.67 Å. At a charge of 0, with one unpaired electron and 33% of the atoms' spin on one Pt, it has 4 Sb at 2.61 Å, where Al had 4 Sb at 2.67 Å. At a charge of −1, it has 4 Sb at 2.59 Å, where Al had 4 Sb at 2.67 Å. At a charge of −2, with one unpaired electron and 52% of the atoms' spin on one Pt and one Sb, it has 4 Sb at 2.58 Å, where Al had 4 Sb at 2.67 Å. At a charge of −3, it has 4 Sb at 2.56 Å, where Al had 4 Sb at 2.67 Å.", "The defect's own relaxation in DD-RSH-CAM gained 0.01 eV at +3, 0.01 eV at +2, 0.00 eV at +1, 0.01 eV at 0, 0.01 eV at −1, 0.00 eV at −2 and 0.01 eV at −3.", "At a charge of 0 the defect can capture an electron from the conduction-band bottom, which frees 1.10 eV. The atoms then move, by 4.1 amu^½ Å in mass-weighted distance, and give 0.19 eV to phonons, so the emission peaks at 0.90 eV. Of that relaxation, 0.02 eV is the correction for the cell's size, mostly for the ions' polarisation beyond it. The motion and its forces are only those within the cell. By the forces that set off that motion, the phonons' mean energy is 24 meV, and so the Huang–Rhys factor is 8.1. That makes the band 0.16 eV wide at half its height in the cold, and 0.24 eV at 300 K. The two states' parabolas cross 1.0 eV up, which is the classical barrier to capture without light. Any error in DD-RSH-CAM's gap passes into these energies. Stiff modes rule the phonons' mean energy, so the Huang–Rhys factor is a lower bound. This isn't the light of a transition within Pt's own d or f shells, which wasn't calculated. This hybrid's light, as it's calculated here, wasn't checked against measurement.", "Where Pt has a partly filled d or f shell, its levels are less sure, since its starting structures and spins come from semilocal functionals, and a hybrid too can misplace such a shell. That near the conduction-band bottom, and at so high a charge, (−2/−3) may not lie in the gap at all, given the error of the correction for the cell's size."]}, "run_times": ["HSE06 single point, with a search for lower states, in our DFT code (54 atoms): 14 s on one H200.", "HSE06 relaxation, with a search for lower states, in our DFT code (54 atoms): 13 s on one H200.", "HSE06 band edges of the host in our DFT code (2 atoms): 6 s on 16 vCPUs (AMD EPYC).", "HSE06 relaxation, with a search for lower states, in our DFT code, 10 runs (54 atoms): 271 to 1,449 s each on 8 vCPUs (AMD EPYC, Intel Xeon).", "DD-RSH-CAM single point, with a search for lower states, in our DFT code (54 atoms): 16 s on one H200.", "DD-RSH-CAM relaxation, with a search for lower states, in our DFT code (54 atoms): 10 s on one H200.", "DD-RSH-CAM band edges of the host in our DFT code (2 atoms): 7 s on 16 vCPUs (AMD EPYC).", "DD-RSH-CAM relaxation, with a search for lower states, in our DFT code, 10 runs (54 atoms): 394 to 1,238 s each on 8 vCPUs (AMD EPYC, Intel Xeon).", "HSE06 single point, with a search for lower states, in our DFT code (54 atoms): 140 s on 8 vCPUs (Intel Xeon).", "DD-RSH-CAM single point, with a search for lower states, in our DFT code (54 atoms): 177 s on 8 vCPUs (AMD EPYC).", "HSE06 single point of a reference in our DFT code, 2 runs (1 atoms): 9 s each on 8 vCPUs (AMD EPYC).", "r²SCAN+rVV10 single point, with a search for lower states, in our DFT code, 5 runs (54 atoms): 58 to 216 s each on 8 vCPUs (AMD EPYC, Intel Xeon).", "r²SCAN+rVV10 single point of a reference in our DFT code, 2 runs (1 atoms): 4 to 13 s each on 8 vCPUs (AMD EPYC, Intel Xeon).", "G₀W₀ of the host in our DFT code (2 atoms): 20 s on 16 vCPUs (Intel Xeon).", "G₀W₀ of a doped supercell in our DFT code, 2 runs (54 atoms): 105 to 295 s each on 16 vCPUs (AMD EPYC, Intel Xeon)."]}